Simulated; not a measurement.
{"formula": "Ca13Al14", "space_group": "C2/m", "property": "surface energy and work function", "of": {"face": "(0 0 1)", "terminations": ["half a plane of Ca, with Al at 0.61 Å beneath it as cut", "half a plane of Ca, with Al at 0.21 Å beneath it as cut"]}, "method": {"name": "r²SCAN on a slab", "program": "dft", "known_error": "In our r²SCAN tests, work functions were 0.2 eV too low on average and up to 0.7 (37 faces of 16 crystals), and five elements' mean surface energies within 21% of measurement; compounds' are untested."}, "notes": ["The surface stress is rough: in our test on one face of a metal, it went from 0.8 to 1.9 N/m with the mesh and the thickness.", "The cut leaves half of one plane on each side, and a face that ends in a whole plane can have very different values.", "The cut breaks 27.7 Ca–Al (3.13 to 3.85 Å), 11.9 Ca–Ca (3.54 to 3.99 Å) and 1.3 Al–Al (2.82 Å) bonds per nm², for the two new faces together.", "The slab's two sides differ, so its energy and stress are their means, and any pair of numbers is in the order of the terminations.", "The slab is bare and stoichiometric. A learned potential (PET-OMat) chose its cut and starting positions, from which r²SCAN relaxed it, with its middle held. A reconstruction may have been missed, and no other thickness was tried."], "structure": {"cell": {"a": 15.452, "b": 9.81, "c": 9.684, "beta": 108.31}, "sites": [["Ca", "2a", 0, 0, 0], ["Ca", "4i", 0.1957, 0, 0.5844], ["Ca", "4i", 0.4963, 0, 0.297], ["Ca", "8j", 0.1381, 0.2182, 0.2736], ["Ca", "8j", 0.1462, 0.2026, 0.8664], ["Al", "4g", 0, 0.3549, 0], ["Al", "4h", 0, 0.2254, 0.5], ["Al", "4i", 0.0018, 0, 0.6568], ["Al", "4i", 0.2598, 0, 0.1566], ["Al", "4i", 0.3406, 0, 0.9327], ["Al", "8j", 0.1579, 0.3657, 0.5832]], "relaxed_in": "r²SCAN", "starting_structure": "a calculated one from the Materials Project", "slab": {"atoms": 108, "thickness_A": 18.4, "surface_cell": {"a": 9.81, "b": 15.45, "gamma": 90.0}}}, "values": {"mean_surface_energy_J_per_m2": 0.89, "work_function_eV": [3.12, 3.16], "mean_tensile_surface_stress_averaged_over_directions_N_per_m": 0.5, "outer_atoms_move_out_from_slab_middle_A": [{"Ca": -0.13}, {"Ca": -0.08}]}, "ground_state": {"method": "r²SCAN", "program": "dft", "energy_above_hull_meV_per_atom": 2, "magnetic_order": "none"}, "notes_on_the_results": {"notes": ["Another cut of this face gives 0.84 J/m², as the mean of its two sides."]}, "run_times": {"this_property": ["The learned potential PET-OMat, first guess at the structure, which DFT may not use (27 atoms): 9 s on 4 vCPUs (Intel Xeon).", "The learned potential PET-OMat, screening and relaxations of candidate slabs, 3 runs (at most 112 atoms): from 2.0 min (1 face) to 6.8 min (12 faces) on 16 vCPUs, summing to 11 min.", "r²SCAN relaxation in a fixed cell (81 atoms, 12 k-points, cell with vacuum, 5 steps): 6 s on one H100 GPU.", "r²SCAN relaxation in a fixed cell, 4 runs (cell with vacuum, 5 steps): from 42 s (54 atoms, 16 k-points) to 4.8 min (108 atoms, 8 k-points) on 16 vCPUs, summing to 11 min.", "r²SCAN single point, 9 runs: from 38 s (54 atoms, 36 k-points, cell with vacuum) to 5.9 min (108 atoms, 24 k-points, cell with vacuum) on 16 vCPUs, summing to 17 min.", "r²SCAN single point (27 atoms, 288 k-points): 73 s on 4 vCPUs (AMD EPYC 9R45).", "Together these used 10 vCPU-hours and 6 s of an H100.", "These runs were for 5 cuts of its faces together."]}}